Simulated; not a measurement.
{"material": "amorphous Sb₄₈Ge₁₆Se₂₀Te₁₆", "family": "selector and phase-change alloys", "design": {"base": "Sb", "second": "Se", "second_percent": 20, "third": "Ge", "third_percent": 16, "fourth": "Te", "fourth_percent": 16}, "nominal_atomic_percent": {"Ge": 16.0, "Sb": 48.0, "Se": 20.0, "Te": 16.0}, "method": "A learned potential (a NEP) cooled 6 melts of about 100 atoms (starting temperature 1200 K) at 0.7 K/ps, under 0.3 GPa, and another, PET-MAD, annealed them. r²SCAN+rVV10 then relaxed each glass's atoms and volume at 0 K. The melts were cooled under a load, which was chosen to bring six trial glasses near their measured densities. So fast a quench leaves more disorder than a real glass has, and the composition may really crystallise or unmix. The cells were relaxed in r²SCAN+rVV10 at one k-point, without spin, first by VASP and then more tightly by our DFT code, which moved a cell's atoms by up to 0.13 Å. The density, the neighbours, the spectrum and HSE06's levels are our DFT code's, of the cells as it left them. The moduli, the formation energy and any dielectric constant are VASP's, of the cells as VASP had left them. A cell counts as relaxed if no force is over 0.15 eV/Å. A learned potential proposes how the ions follow a strain or a field, and directions in which it slides are pinned. That can leave one cell's modulus a fifth too high. The moduli are Voigt's averages, an upper bound. Neighbours are counted within 0.4 Å of the sum of their covalent radii but not across four-membered rings, and their means are over the atoms. The mean bond length averages each kind of bond's median. The formation energy is from the elements' crystals and molecules, whose runs had their own cutoff and k-meshes, with no correction. The electrons' responses are plain r²SCAN's. The spectrum is our DFT code's, of independent electrons on a 2×2×2 mesh, with the empty bands raised by HSE06's shift. Tauc's line is fitted where α is 100,000 to 400,000 per cm. The index is at 1550 nm, from that spectrum alone. The index leaves out the defects' absorption, below the Tauc gap or under 0.25 eV in r²SCAN. A nearly gapless cell's index can be a fifth from the others'. The gap between a cell's HSE06 levels is left out where its gap at Γ in r²SCAN+rVV10 is under 0.25 eV, as such a cell may have a lower state with spin. In plain r²SCAN the mean gap of the cells whose HSE06 gaps are given is 0.37 eV at Γ, but 0.16 eV on the spectrum's mesh, so a gap at Γ can overstate a cell's band gap.", "check_against_measurements": {"summary": "Against measurements on chalcogenide films and glasses, this method's mean error, and its root-mean-square error in a change, were: density 3% low and 4% (32 cases, and 1 with no value); Young's modulus 14% low and 20% (32 cases); index 7% high and 11% (18 cases); dielectric constant κ 4% high and 24% (8 cases, and 2 with no value); Tauc gap 22% low and 29% (27 cases). Over amorphous materials of all sorts, they were 1% high and 2% for 50 bond lengths, and 1% high and 13% for 53 coordination numbers. Between like materials the Tauc gap did no better than predicting no change. There were too few cases to judge dielectric constant κ. No formation energy or thermal conductivity was compared. The check didn't have our DFT code's relaxation, spectra and levels, so the errors with those are untested.", "properties": {"density": {"bar": "met", "least_change_taken_as_resolved": "10%"}, "Young's modulus": {"bar": "missed, with an error in a change of 20%, against a bar of 13% and 44% for predicting no change", "least_change_taken_as_resolved": "22%"}, "refractive index": {"bar": "missed, with an error in a change of 11%, against a bar of 3.5% and 22% for predicting no change", "least_change_taken_as_resolved": "13%"}, "mean bond length": {"bar": "missed, with an error in a change of 2.7% among films, against a bar of 2% and 22% for predicting no change", "least_change_taken_as_resolved": "4%"}, "mean coordination number": {"bar": "missed, with an error in a change of 13% (15% among films), against a bar of 10% and 69% for predicting no change", "least_change_taken_as_resolved": "17%"}}, "failed": {"Tauc gap, between like materials": "an error in a change of 29%, against a bar of 9% and 24% for predicting no change"}}, "density_g_per_cm3": {"mean": 5.665, "standard_error": 0.03, "cells": 6}, "youngs_modulus_gpa": null, "refractive_index": null, "tauc_gap_ev": {"mean": 0.449, "standard_error": 0.039, "cells": 6}, "mean_coordination": {"mean": 2.893, "standard_error": 0.008, "cells": 6}, "mean_bond_length_angstrom": {"mean": 2.737, "standard_error": 0.004, "cells": 6}, "formation_energy_ev_per_atom": {"mean": 0.012, "standard_error": 0.003, "cells": 6}, "reuss_lower_bound_on_youngs_modulus_gpa": null, "neighbours": {"Ge": {"Ge": {"number": 0.396, "median_distance_angstrom": 2.502}, "Sb": {"number": 1.385, "median_distance_angstrom": 2.701}, "Se": {"number": 1.26, "median_distance_angstrom": 2.422}, "Te": {"number": 0.74, "median_distance_angstrom": 2.662}}, "Sb": {"Ge": {"number": 0.462, "median_distance_angstrom": 2.701}, "Sb": {"number": 1.722, "median_distance_angstrom": 2.908}, "Se": {"number": 0.444, "median_distance_angstrom": 2.641}, "Te": {"number": 0.51, "median_distance_angstrom": 2.889}}, "Se": {"Ge": {"number": 1.008, "median_distance_angstrom": 2.422}, "Sb": {"number": 1.067, "median_distance_angstrom": 2.641}}, "Te": {"Ge": {"number": 0.74, "median_distance_angstrom": 2.662}, "Sb": {"number": 1.531, "median_distance_angstrom": 2.889}, "Te": {"number": 0.021, "median_distance_angstrom": 2.793}}}, "spectrum": {"note": "Near and below the gap it includes the defect states that so fast a quench leaves. There one cell's transition can dominate, and so coarse a mesh can exaggerate it. Points that those lowest transitions dominate are left out.", "photon_energy_ev": [0.9, 1.4, 1.9, 2.4, 2.9, 3.4], "epsilon_2": [9.423, 15.244, 18.137, 19.447, 18.746, 16.986]}, "each_cells_hse06_gap_between_levels_at_gamma_ev": [0.416, 0.43, 0.645, 0.612, 0.584, null], "hse06_shift_of_the_spectrum_ev": 0.228, "each_cells_refractive_index": [4.99, 4.88, null, null, 4.898, 4.831], "notes_on_the_results": {"why_null": "Values of refractive_index and each_cells_refractive_index that aren't known to be sound are left out. Values of youngs_modulus_gpa and reuss_lower_bound_on_youngs_modulus_gpa that aren't known to be sound are left out.", "remarks": ["Cell 1 gave no response to a field. As VASP had left it, its gap in r²SCAN is under 0.25 eV, which is too narrow for a finite field.", "Cell 2 gave no response to a field. As VASP had left it, its gap in r²SCAN is under 0.25 eV, which is too narrow for a finite field.", "Cell 3 gave no response to a field. As VASP had left it, its gap in r²SCAN is under 0.25 eV on the spectrum's finer mesh, which is too narrow for a finite field, and its response is left out.", "Cell 4 gave no response to a field. As VASP had left it, its gap in r²SCAN is under 0.25 eV on the spectrum's finer mesh, which is too narrow for a finite field, and its response is left out.", "HSE06's highest filled and lowest empty levels at Γ may be a defect's.", "HSE06's shift is how much further apart it puts the six levels on each side of the gap, on average, than r²SCAN does.", "Tauc's line is fitted to the cells' mean r²SCAN spectrum of independent electrons, raised by HSE06's shift, where α is 100,000 to 400,000 cm⁻¹.", "The cells that have a spectrum have a mean density of 5.665 g/cm³."]}, "run_times": ["melt and quench on a learned NEP in LAMMPS, and an anneal on PET-MAD-S 1.6, 6 runs (100 atoms): 664 to 714 s each on 4 vCPUs (Intel Xeon).", "r²SCAN+rVV10 relaxation in our DFT code, 6 runs (100 atoms): 95 to 125 s each on 8 vCPUs (AMD EPYC).", "r²SCAN optical spectrum and HSE06 levels in our DFT code, 6 runs (100 atoms): 161 to 193 s each on 16 vCPUs (AMD EPYC, Intel Xeon)."]}